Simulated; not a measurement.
{"formula": "WS2", "space_group": "P6_3/mmc", "property": "point defect", "of": {"defect": "interstitial Al"}, "method": {"name": "HSE06 supercell at one k-point, with the atoms relaxed from where r²SCAN+rVV10 left them after a search in PBEsol, and corrected for its size, with r²SCAN+rVV10's changes of energy in a larger supercell of 114 atoms", "program": "VASP 6.6.1, with our DFT code for the band gap and the permittivities, and pydefect 0.10.1 for the correction", "known_error": "This sort of defect wasn't checked systematically, but donors' levels deeper than 0.1 eV were 0.3 eV from measured ones on average, and anion vacancies' 0.5 eV; those tests had no larger supercell and no relaxation in the hybrid. This method failed a later check on impurities of many sorts, though it would have passed without the cases in Ge. It missed 11 of 52 measured levels, and we allowed at most a fifth. With each missed one put at a band edge, it was off by 17% of the gap on average, and a guess of mid-gap by 24%. That leaves out 54 more, which it hadn't settled or hadn't been run for. Of the 33 in hosts other than Ge it missed 2, and was off by 9%, against that guess's 24%."}, "notes": ["Charges from +3 to +1 were calculated, in a supercell of 54 atoms whose images lie 9.5 Å apart. There, at one mean-value k-point, away from Γ, VASP relaxed ten defect structures with PBEsol, and then, with r²SCAN+rVV10, the best at each charge that the defect held. A relaxation stops, often at its first step in the second functional, once it is predicted to gain under 4 meV more in the first or 8 meV in the second, and that gain is counted. One that runs out of steps may have up to 50 meV left. The size correction (after Kumagai and Oba) uses a static permittivity of 5.4 to 13.3 by axis.", "Each charge's spin was chosen at a k-point that splits degenerate levels, and in PBEsol unless another came close there, so a higher one may be the true one. Only its likeliest places were calculated, so a lower one may have been missed. Only the nearest neighbours are listed, so longer bonds may be left out.", "A shallow level's depth isn't the hybrid's own, since the model takes its mass and permittivity from the study in r²SCAN.", "The remaining notes are on the crystal's structure and ground state.", "The gap in r²SCAN+rVV10 is typically 20 to 30% too narrow, by our tests."], "caution": "Some of these results are doubtful; see the notes after them.", "structure": {"cell": {"a": 3.17, "c": 12.492}, "sites": [["W", "2c", "1/3", "2/3", 0.25], ["S", "4f", "1/3", "2/3", 0.6249]], "relaxed_in": "r²SCAN+rVV10", "starting_structure": "a measured one from the Crystallography Open Database"}, "values": {"host_band_gap_eV": 1.59, "stable_charges": [3, 2, 1, 0], "further_charges_may_be_stable": true, "transition_levels": [{"charges": "+3/+2", "above_valence_band_eV": 0.06, "below_conduction_band_eV": 1.53}, {"charges": "+2/+1", "above_valence_band_eV": 0.4, "below_conduction_band_eV": 1.19}, {"charges": "+1/0", "above_valence_band_eV": 1.51, "below_conduction_band_eV": 0.08, "kind": "shallow donor"}], "capture_of_a_carrier": {"charge_before": 2, "captures": "electron", "zero_phonon_line_eV": 1.19, "relaxation_energy_eV": 0.03, "mean_phonon_energy_meV": null, "huang_rhys_factor": null, "classical_barrier_to_nonradiative_capture_eV": null, "emission_peak_if_radiative_eV": 1.16, "emission_width_at_300_K_eV": 0.09}}, "ground_state": {"method": "r²SCAN+rVV10", "program": "our DFT code", "energy_above_hull_meV_per_atom": 0, "magnetic_order": "none"}, "notes_on_the_results": {"notes": ["VASP then relaxed the perfect cell and three of the defect's structures in HSE06, on the same lattice but without dispersion forces. The perfect cell's atoms moved by up to 0.02 Å, which gained 0.13 eV, and the defect's structures were given the same moves beforehand. The valence-band top is the perfect cell's highest level, moved by r²SCAN's step from its k-point to the true top. The gap of 1.59 eV is HSE06's by our DFT code on r²SCAN's structure, plus the 0.01 eV by which relaxing widened it at the cell's k-point. These values leave out spin–orbit coupling, which narrows the ground state's gap by 0.05 eV.", "With r²SCAN+rVV10, VASP also relaxed the states that are stable or nearly so in a larger supercell, of 114 atoms whose images lie 13.8 Å apart, and corrected them likewise. That changed their energies by +0.58 eV at +3, +0.21 eV at +2 and −0.03 eV at +1. HSE06 wasn't run in that cell, and its energies at those charges are given the same changes. A still larger cell might move a level by up to as much again, either way.", "As the Fermi level rises through the gap, the defect's charge goes from +3 to +2, then +1, then 0. (+3/+2) lies 0.06 eV above the valence-band top and 1.53 eV below the conduction-band bottom. (+2/+1) lies 0.40 eV above the valence-band top and 1.19 eV below the conduction-band bottom. (+1/0) is shallow: no supercell had that charge, and a hydrogen-like model with a calculated band mass of 0.55 free-electron masses binds it by roughly 0.076 eV. No negative state was found to be stable in the gap.", "Counting from the valence-band top, the study from r²SCAN+rVV10's energies, in HSE06's gap of 1.58 eV on r²SCAN's structure, has (+3/+2) at 0.03 eV; (+2/+1) at 0.40 eV; (+1/0) shallow, about 0.076 eV from the conduction-band bottom by a hydrogen-like model.", "At a charge of +3, it has 6 S at 2.40 Å. At a charge of +2, with one unpaired electron and 79% of the atoms' spin on one Al and six W, it has 6 S at 2.44 Å. At a charge of +1, it has 6 S at 2.47 Å.", "The defect's own relaxation in HSE06 gained 0.01 eV at +3, 0.00 eV at +2 and 0.01 eV at +1.", "At a charge of +2 the defect can capture an electron from the conduction-band bottom, which frees 1.19 eV. The atoms then move, by 1.9 amu^½ Å in mass-weighted distance, and give 0.03 eV to phonons, so the emission peaks at 1.16 eV. They relax too little within the cell for the phonons' energy to be told from noise, but by a classical estimate the band is 0.09 eV wide at half its height at 300 K. As it came, that energy is 25 meV, for a Huang–Rhys factor of 1.2, which is only for information. The two states' parabolas cross 11.7 eV up, which is the classical barrier to capture without light. Any error in HSE06's gap passes into these energies. With so little relaxation the barrier can't be told from noise either. In our one test, HSE06 put the emission of C in GaN 0.6 eV too low.", "No run was made at a charge of 0, so a deeper state there isn't ruled out. No run was made at a negative charge, since the search stops where PBEsol shows no level of the defect's own for more electrons, so such a state isn't ruled out. That near the valence-band top, and at so high a charge, (+3/+2) may not lie in the gap at all, given the error of the correction for the cell's size.", "The functionals r²SCAN+rVV10, HSE06 and DD-RSH-CAM agree that this defect can turn positive (a donor level), and that it is stable at a charge of +3, +2, +1 and 0. A level counts here however deep it is, and needn't dope the crystal. Further charges may be stable in each. Of the levels that can be compared, (+3/+2) differs most: r²SCAN+rVV10, HSE06 and DD-RSH-CAM put it 3%, 4% and 4% of the way up their gaps, and differ by 1% of the gap. These results aren't independent: each hybrid starts from r²SCAN+rVV10's structures and spins and tries no other charge, and r²SCAN+rVV10 takes HSE06's band edges.", "Across a series of dopants between the atoms in this crystal, r²SCAN+rVV10, HSE06 and DD-RSH-CAM only partly agree on the trend of the levels that all three give as values. Among 6 dopants, 10 pairs of those levels have the same charges and lie at least 5% of the gap apart in some functional, and all three put 7 of these pairs in the same order. That leaves out any level that one of them doesn't settle, on which they may agree less. On whether a dopant can turn positive, negative, both or neither anywhere in the gap, they agree for 10 of the 11 whose stable charges all three give."]}, "run_times": {"this_property": ["Our DFT code, r²SCAN single point, 2 runs (6 atoms): 5 s (98 k-points) and 5 s (432 k-points) on 4 vCPUs (AMD EPYC).", "Our DFT code, r²SCAN single point with band energies, 4 runs (6 atoms): from 4 s (98 k-points, bands at 7 k-points) to 5 s (98 k-points, bands at 21 k-points) on 4 vCPUs (AMD EPYC), summing to 18 s.", "Our DFT code, HSE06 single point with band energies (6 atoms, 243 k-points, bands at 4 k-points): 33 s on 16 vCPUs (AMD EPYC).", "Our DFT code, r²SCAN DFPT Γ-point phonons, permittivity and Born charges with their ground state (6 atoms, 243 k-points, further k-points of its own for the field's response): 18 s on 16 vCPUs (AMD EPYC).", "pydefect, finite-size charge corrections, 21 runs: 2 to 3 s each on 4 vCPUs (AMD EPYC), summing to 59 s.", "Its runs, timed or not, include those on the perfect crystal, and the semilocal search for the defect's structures."]}}